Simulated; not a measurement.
{"material": "amorphous Si₀.₉Sc₀.₁O₁.₉₅ on monolayer WS₂", "family": "amorphous insulators on monolayer channels", "design": {"channel": "WS2", "host": "Si", "guest": "Sc", "share": 0.1, "nitrogen": 0}, "what": "one periodic stack of amorphous Si₀.₉Sc₀.₁O₁.₉₅ and monolayer WS₂, with two interfaces", "formula": "Sc4W12H8O88S24Si39", "method": "A stack is periodic, with one perfect trigonal prismatic sheet of 12 formula units between the two faces of a film of the insulator. The film was melted and quenched alone by the learned potential PET-MAD, with every mass set to 25 u, and four hydrogens on each face, which extra anions balance (two H₂O in an oxide). Restraints kept it within 21 Å, the anions apart, and each hydrogen on an anion near its face. That potential, with D3's dispersion, laid the sheet on the film and set the stack's height. Then r²SCAN+rVV10 relaxed its atoms for up to about eight steps at Γ, and r²SCAN at one other k-point lined up the sheet and the film's middle by the potentials at their atoms. The insulator's edges are medians over 6 cells of the glass alone, which PET-MAD quenched and r²SCAN relaxed. They are from PBE0 with 1/ε∞ of exact exchange, in one snapshot of PET-MAD's zero-point and 300 K vibrations. The sheet is cut from the 2H crystal, as r²SCAN+rVV10 relaxes that. Its edges are the free sheet's in HSE06, each moved as spin–orbit coupling moves r²SCAN's. The code is our DFT code, but for the crystal, the spin–orbit shifts and the glass's ε∞, which are VASP's.", "check_against_measurements": {"summary": "This method failed its check, against 20 barriers for holes by photoemission on MoS₂ and WS₂ of one or more layers. A change of insulator was 1.31 eV off (root mean square), where 0.5 was allowed and predicting no change gives 1.28. The values were 1.0 eV off, and the worst, one each of TiO₂ and ZnO, 2.5 eV. Three changes of channel on silica were 0.95 eV off, against 0.57. Six conduction edges by internal photoemission were from 0.4 eV too low to 1.4 eV too high. These figures are from before hydrogen was tethered to the anions in the melt. The channel's gap, which the barrier for electrons subtracts, is unchecked, as are the density, the permittivity and the bonds.", "properties": {}}, "caveats": ["The barriers rest on the dipoles of the film's faces, which the potential and the assumed amount of hydrogen set, and the standard errors leave that out. The potential feels no long-range field, and nothing keeps a film unpolarised. So a stack's barriers are for the film's middle, between faces whose own can differ by 2 eV. An insulator that is grown on a sheet may meet it quite differently, and its screening of the sheet's gap isn't included.", "A stack has a gap if r²SCAN gives it over 0.3 eV at its one k-point. The others are averaged in, and the mean is unsound if they are the majority.", "By our own rule, a cell is partly crystallised if its cations' strongest Bragg peak is over half a perfect crystal's. Glassy ones have 0.15 to 0.4 of it, and some lie between.", "The hybrid's gaps of these glasses can miss those of real films by about 2 eV either way. Silica's is 9.9 eV against a measured 8.9 (Afanas'ev and Stesmans, 2000).", "The quick quench leaves defects in some films, such as molecules of water, or silicon with under four anions."], "against_photoemission": "This very pair wasn't compared. In the check's SiO₂ on monolayer WS₂, the barrier for holes is 0.97 eV above one group's measured value. In the check's SiO₂ on multilayer WS₂, the insulator's conduction edge over the channel's valence edge is 0.59 eV above one group's measured value, and the barrier for holes is 0.85 eV above one group's measured value. This design may miss by another amount.", "this_stack": {"electron_barrier_ev": 3.231, "hole_barrier_ev": 3.806, "r2scan_gap_at_one_k_point_ev": 2.485}, "mean_of_all_stacks": {"electron_barrier_ev": 2.662, "hole_barrier_ev": 4.376, "percent_with_a_gap": 93.75}, "partly_crystallised": false, "strongest_bragg_peak_of_the_cations": 0.239, "closest_pair_across_without_hydrogen": {"atoms": "S–O", "angstrom": 3.09}, "hydrogens_on_no_anion": 0, "oxygens_with_two_or_more_hydrogens": 0, "silicons_with_under_four_anions": 1, "quench_ps": 13.8, "structure_from_learned_potential": {"lattice_angstrom": [[10.97, 0.0, 0.0], [-5.485, 9.5, 0.0], [0.0, 0.0, 27.363]], "sites_fractional": [["W", 0.1872, 0.6823, 0.0518], ["S", 0.8556, 0.3501, 0.9953], ["S", 0.8544, 0.3491, 0.1086], ["W", 0.3536, 0.0154, 0.052], ["S", 0.0207, 0.6819, 0.9944], ["S", 0.0209, 0.6833, 0.1085], ["W", 0.1876, 0.1818, 0.0519], ["S", 0.854, 0.8493, 0.9941], ["S", 0.8533, 0.8489, 0.1084], ["W", 0.3549, 0.5158, 0.0515], ["S", 0.0217, 0.183, 0.9946], ["S", 0.0207, 0.1831, 0.1084], ["W", 0.5216, 0.8494, 0.0519], ["S", 0.188, 0.5161, 0.9946], ["S", 0.1888, 0.5167, 0.1085], ["W", 0.5209, 0.3487, 0.052], ["S", 0.1876, 0.0156, 0.9946], ["S", 0.1863, 0.0149, 0.1089], ["W", 0.6877, 0.6824, 0.0514], ["S", 0.3541, 0.3478, 0.9952], ["S", 0.3542, 0.3498, 0.1089], ["W", 0.8544, 0.0155, 0.0515], ["S", 0.5213, 0.6835, 0.9946], ["S", 0.521, 0.6824, 0.1084], ["W", 0.6877, 0.182, 0.0518], ["S", 0.3544, 0.8488, 0.9948], ["S", 0.3542, 0.8486, 0.1087], ["W", 0.8544, 0.5164, 0.0519], ["S", 0.5204, 0.1818, 0.9949], ["S", 0.5214, 0.182, 0.1088], ["W", 0.02, 0.8491, 0.0514], ["S", 0.6875, 0.5148, 0.9947], ["S", 0.6879, 0.5164, 0.1088], ["W", 0.0221, 0.3499, 0.0518], ["S", 0.6877, 0.0156, 0.9945], ["S", 0.6887, 0.0162, 0.1086], ["O", 0.8324, 0.8867, 0.7379], ["O", 0.0538, 0.9199, 0.7862], ["Si", 0.7042, 0.7499, 0.7658], ["O", 0.5758, 0.7471, 0.464], ["Si", 0.805, 0.5514, 0.5143], ["O", 0.1052, 0.102, 0.7162], ["O", 0.3449, 0.9729, 0.3685], ["O", 0.3564, 0.7979, 0.6785], ["O", 0.1914, 0.8613, 0.8484], ["O", 0.9873, 0.2558, 0.3666], ["O", 0.7859, 0.2622, 0.612], ["O", 0.6277, 0.3391, 0.3876], ["O", 0.8478, 0.31, 0.7032], ["O", 0.1514, 0.5136, 0.4881], ["Si", 0.3564, 0.8522, 0.3982], ["Si", 0.9434, 0.4836, 0.8187], ["O", 0.8244, 0.2585, 0.5181], ["O", 0.5737, 0.6344, 0.7325], ["O", 0.3961, 0.8038, 0.831], ["O", 0.6474, 0.5855, 0.8756], ["O", 0.2811, 0.3633, 0.4117], ["O", 0.8505, 0.5388, 0.6699], ["O", 0.2314, 0.1959, 0.5431], ["O", 0.8832, 0.3164, 0.8265], ["O", 0.7501, 0.588, 0.3433], ["O", 0.4498, 0.318, 0.868], ["O", 0.4306, 0.4843, 0.5002], ["O", 0.0212, 0.4706, 0.5715], ["Si", 0.9282, 0.4818, 0.7052], ["O", 0.3629, 0.1053, 0.2934], ["Sc", 0.5262, 0.1009, 0.3271], ["Si", 0.7801, 0.1747, 0.8577], ["O", 0.1982, 0.2218, 0.3285], ["Si", 0.9034, 0.3047, 0.5692], ["Si", 0.7708, 0.1839, 0.6634], ["O", 0.6029, 0.8219, 0.6633], ["O", 0.7645, 0.9182, 0.5887], ["Si", 0.6085, 0.4742, 0.371], ["O", 0.3335, 0.3685, 0.7287], ["Si", 0.5689, 0.5994, 0.4709], ["O", 0.1469, 0.3113, 0.854], ["O", 0.9707, 0.2014, 0.578], ["Si", 0.7951, 0.6368, 0.8476], ["O", 0.7301, 0.8653, 0.2683], ["O", 0.5437, 0.65, 0.5854], ["O", 0.8629, 0.1032, 0.6619], ["O", 0.0906, 0.0474, 0.8702], ["Si", 0.852, 0.1867, 0.4698], ["Si", 0.0388, 0.144, 0.3519], ["O", 0.768, 0.5225, 0.5735], ["O", 0.3148, 0.5912, 0.7409], ["O", 0.9923, 0.3594, 0.2767], ["Sc", 0.5309, 0.4669, 0.5656], ["Si", 0.5532, 0.8918, 0.8047], ["O", 0.3839, 0.5047, 0.9014], ["Si", 0.0352, 0.521, 0.2638], ["O", 0.5366, 0.9057, 0.7473], ["O", 0.9286, 0.5519, 0.294], ["O", 0.2177, 0.7618, 0.7604], ["O", 0.0406, 0.764, 0.3542], ["O", 0.5466, 0.8446, 0.2048], ["Si", 0.9102, 0.6108, 0.3466], ["O", 0.9182, 0.0325, 0.2067], ["Si", 0.2293, 0.7535, 0.8192], ["Si", 0.4168, 0.5297, 0.753], ["O", 0.1098, 0.591, 0.8343], ["O", 0.4654, 0.7, 0.2891], ["Si", 0.1847, 0.1347, 0.5987], ["Si", 0.0685, 0.903, 0.8449], ["O", 0.0972, 0.5631, 0.6916], ["Si", 0.8953, 0.244, 0.3169], ["Si", 0.3238, 0.8632, 0.5042], ["O", 0.7047, 0.6226, 0.5053], ["O", 0.9233, 0.7817, 0.8693], ["O", 0.0283, 0.0126, 0.3783], ["Si", 0.0947, 0.5851, 0.5257], ["O", 0.747, 0.0177, 0.4714], ["O", 0.6067, 0.0646, 0.6723], ["Si", 0.9867, 0.0013, 0.758], ["O", 0.2236, 0.74, 0.5421], ["O", 0.1979, 0.631, 0.2767], ["Sc", 0.2084, 0.3713, 0.4758], ["Si", 0.3142, 0.6373, 0.3151], ["O", 0.7701, 0.7135, 0.6381], ["O", 0.9008, 0.5056, 0.3913], ["Si", 0.8993, 0.0559, 0.6093], ["Si", 0.5266, 0.8983, 0.6879], ["O", 0.4669, 0.4097, 0.3385], ["Si", 0.3579, 0.1417, 0.5458], ["O", 0.8418, 0.5196, 0.8514], ["O", 0.7071, 0.2245, 0.8987], ["Si", 0.663, 0.7684, 0.6177], ["O", 0.7441, 0.4285, 0.4736], ["O", 0.2976, 0.0811, 0.6026], ["Si", 0.5745, 0.8493, 0.2639], ["O", 0.3198, 0.008, 0.5125], ["O", 0.9239, 0.5155, 0.7626], ["O", 0.524, 0.9207, 0.413], ["Si", 0.0283, 0.1489, 0.8524], ["O", 0.4342, 0.5017, 0.8093], ["O", 0.6381, 0.8049, 0.8086], ["Si", 0.5864, 0.8981, 0.4646], ["Si", 0.742, 0.5519, 0.6326], ["O", 0.5777, 0.4422, 0.6363], ["O", 0.0108, 0.2216, 0.4681], ["O", 0.235, 0.2678, 0.6393], ["Sc", 0.149, 0.96, 0.335], ["O", 0.5466, 0.9639, 0.2898], ["O", 0.6508, 0.0462, 0.8281], ["O", 0.5882, 0.5492, 0.418], ["O", 0.0143, 0.9359, 0.2787], ["O", 0.3129, 0.7166, 0.3643], ["O", 0.7891, 0.2443, 0.427], ["O", 0.7716, 0.6649, 0.7913], ["O", 0.8832, 0.1192, 0.8796], ["O", 0.9221, 0.1028, 0.3019], ["O", 0.0217, 0.5358, 0.2051], ["O", 0.2683, 0.8099, 0.4489], ["O", 0.5034, 0.279, 0.5418], ["O", 0.2686, 0.4793, 0.3288], ["O", 0.9806, 0.1121, 0.7949], ["Si", 0.2453, 0.6795, 0.716], ["O", 0.7424, 0.2182, 0.322], ["O", 0.0274, 0.022, 0.6138], ["Si", 0.7702, 0.3787, 0.4206], ["O", 0.9734, 0.6253, 0.5091], ["Si", 0.4823, 0.4782, 0.8629], ["O", 0.4866, 0.9011, 0.5083], ["Si", 0.8971, 0.9708, 0.2622], ["Si", 0.3088, 0.3732, 0.3545], ["Si", 0.2239, 0.247, 0.696], ["H", 0.4629, 0.8468, 0.196], ["H", 0.9313, 0.4721, 0.1912], ["H", 0.012, 0.0709, 0.194], ["H", 0.3653, 0.1817, 0.2754], ["H", 0.3839, 0.5921, 0.898], ["H", 0.5229, 0.3036, 0.8816], ["H", 0.2093, 0.3611, 0.881], ["H", 0.6451, 0.1558, 0.9221]]}, "structure_after_r2scan": {"lattice_angstrom": [[10.97, 0.0, 0.0], [-5.485, 9.5, 0.0], [0.0, 0.0, 27.363]], "sites_fractional": [["W", 0.2117, 0.6831, 0.0505], ["S", 0.8804, 0.3508, 0.9937], ["S", 0.8787, 0.3496, 0.1077], ["W", 0.378, 0.0163, 0.0508], ["S", 0.0455, 0.6833, 0.9928], ["S", 0.0457, 0.6847, 0.1077], ["W", 0.2131, 0.1835, 0.0505], ["S", 0.8788, 0.8505, 0.9928], ["S", 0.879, 0.8502, 0.1076], ["W", 0.3794, 0.5171, 0.0504], ["S", 0.0467, 0.1841, 0.9932], ["S", 0.0463, 0.1835, 0.1075], ["W", 0.5462, 0.8503, 0.0508], ["S", 0.2123, 0.517, 0.9933], ["S", 0.2133, 0.5175, 0.1081], ["W", 0.546, 0.3507, 0.0508], ["S", 0.2127, 0.0169, 0.9929], ["S", 0.2113, 0.0163, 0.108], ["W", 0.7128, 0.6836, 0.0503], ["S", 0.3797, 0.3502, 0.9934], ["S", 0.3792, 0.3506, 0.1081], ["W", 0.8789, 0.0169, 0.0504], ["S", 0.5463, 0.6844, 0.9933], ["S", 0.5465, 0.6832, 0.1078], ["W", 0.7124, 0.1829, 0.0506], ["S", 0.379, 0.85, 0.9933], ["S", 0.3782, 0.8496, 0.1077], ["W", 0.8794, 0.5173, 0.0506], ["S", 0.544, 0.1828, 0.994], ["S", 0.5456, 0.1832, 0.1081], ["W", 0.0454, 0.8503, 0.0501], ["S", 0.7127, 0.5165, 0.9931], ["S", 0.713, 0.5176, 0.108], ["W", 0.0467, 0.3508, 0.0508], ["S", 0.7119, 0.0165, 0.9931], ["S", 0.7128, 0.0167, 0.1081], ["O", 0.8328, 0.8931, 0.7381], ["O", 0.054, 0.9245, 0.7861], ["Si", 0.7046, 0.7554, 0.7656], ["O", 0.5659, 0.7434, 0.4641], ["Si", 0.7994, 0.5532, 0.5148], ["O", 0.1063, 0.1103, 0.7168], ["O", 0.3352, 0.9665, 0.3671], ["O", 0.3563, 0.8078, 0.679], ["O", 0.1919, 0.8672, 0.8487], ["O", 0.972, 0.2436, 0.3688], ["O", 0.7858, 0.2692, 0.6134], ["O", 0.6159, 0.3343, 0.3911], ["O", 0.8507, 0.3181, 0.7041], ["O", 0.1432, 0.5153, 0.4861], ["Si", 0.3462, 0.8481, 0.3984], ["Si", 0.945, 0.4901, 0.819], ["O", 0.8086, 0.2455, 0.5203], ["O", 0.5747, 0.6423, 0.7316], ["O", 0.3979, 0.8107, 0.8315], ["O", 0.6466, 0.5899, 0.8752], ["O", 0.2673, 0.3454, 0.4127], ["O", 0.8476, 0.5444, 0.6709], ["O", 0.2239, 0.1937, 0.5429], ["O", 0.8855, 0.3228, 0.8258], ["O", 0.7356, 0.579, 0.3442], ["O", 0.4426, 0.3233, 0.8672], ["O", 0.4195, 0.4833, 0.5015], ["O", 0.0128, 0.4715, 0.5689], ["Si", 0.9288, 0.49, 0.7057], ["O", 0.3384, 0.0864, 0.2902], ["Sc", 0.5077, 0.0887, 0.323], ["Si", 0.7837, 0.1816, 0.8576], ["O", 0.1805, 0.2108, 0.3283], ["Si", 0.8975, 0.3054, 0.5691], ["Si", 0.7714, 0.1913, 0.6647], ["O", 0.601, 0.8288, 0.6637], ["O", 0.7624, 0.925, 0.5892], ["Si", 0.5944, 0.4652, 0.3722], ["O", 0.3339, 0.3785, 0.7268], ["Si", 0.5566, 0.5951, 0.4708], ["O", 0.148, 0.3181, 0.8539], ["O", 0.9699, 0.2072, 0.5794], ["Si", 0.7945, 0.6416, 0.8474], ["O", 0.7133, 0.8536, 0.2665], ["O", 0.5423, 0.6569, 0.5859], ["O", 0.8618, 0.1087, 0.6631], ["O", 0.0927, 0.0535, 0.87], ["Si", 0.8414, 0.1814, 0.471], ["Si", 0.0224, 0.1316, 0.353], ["O", 0.7669, 0.5308, 0.5744], ["O", 0.3154, 0.5998, 0.741], ["O", 0.9746, 0.3443, 0.2791], ["Sc", 0.5281, 0.4729, 0.566], ["Si", 0.555, 0.8976, 0.8053], ["O", 0.3831, 0.515, 0.8998], ["Si", 0.0189, 0.5061, 0.2656], ["O", 0.5371, 0.911, 0.7479], ["O", 0.909, 0.5365, 0.2941], ["O", 0.219, 0.7698, 0.7611], ["O", 0.0272, 0.7544, 0.3522], ["O", 0.5224, 0.8205, 0.2041], ["Si", 0.8957, 0.6011, 0.346], ["O", 0.9018, 0.0383, 0.2089], ["Si", 0.2309, 0.7599, 0.8198], ["Si", 0.4176, 0.5377, 0.7522], ["O", 0.1114, 0.5973, 0.8346], ["O", 0.4501, 0.6913, 0.2912], ["Si", 0.1807, 0.1367, 0.599], ["Si", 0.0691, 0.9087, 0.8449], ["O", 0.0973, 0.5731, 0.6915], ["Si", 0.877, 0.2303, 0.3198], ["Si", 0.3183, 0.8647, 0.5045], ["O", 0.6918, 0.6159, 0.5053], ["O", 0.9224, 0.7875, 0.8685], ["O", 0.0146, 0.0005, 0.3786], ["Si", 0.088, 0.5876, 0.5238], ["O", 0.7392, 0.0121, 0.4704], ["O", 0.6071, 0.0732, 0.674], ["Si", 0.9876, 0.0071, 0.7583], ["O", 0.2178, 0.7402, 0.542], ["O", 0.18, 0.6174, 0.2802], ["Sc", 0.1984, 0.3693, 0.4755], ["Si", 0.2992, 0.6268, 0.3176], ["O", 0.7674, 0.7198, 0.639], ["O", 0.8894, 0.4995, 0.3916], ["Si", 0.8975, 0.0612, 0.6105], ["Si", 0.5264, 0.9062, 0.6887], ["O", 0.4526, 0.3952, 0.3395], ["Si", 0.3535, 0.1446, 0.5463], ["O", 0.8427, 0.5255, 0.8513], ["O", 0.7113, 0.2328, 0.8979], ["Si", 0.6613, 0.7753, 0.6184], ["O", 0.7412, 0.4266, 0.4758], ["O", 0.2948, 0.0846, 0.6033], ["Si", 0.5567, 0.8353, 0.2626], ["O", 0.3177, 0.0108, 0.5135], ["O", 0.9256, 0.5239, 0.7631], ["O", 0.5136, 0.9156, 0.4128], ["Si", 0.0309, 0.1555, 0.8527], ["O", 0.4365, 0.5079, 0.808], ["O", 0.6383, 0.8091, 0.8088], ["Si", 0.5776, 0.8948, 0.4641], ["Si", 0.7401, 0.5583, 0.6334], ["O", 0.5757, 0.4487, 0.6369], ["O", 0.0013, 0.2197, 0.4709], ["O", 0.2325, 0.2714, 0.6388], ["Sc", 0.1337, 0.951, 0.3329], ["O", 0.5318, 0.9551, 0.2859], ["O", 0.6548, 0.0522, 0.828], ["O", 0.572, 0.5425, 0.4181], ["O", 0.998, 0.9294, 0.2775], ["O", 0.2997, 0.7082, 0.3667], ["O", 0.7804, 0.2413, 0.4288], ["O", 0.7707, 0.6687, 0.7908], ["O", 0.8859, 0.1259, 0.8799], ["O", 0.9003, 0.0877, 0.3049], ["O", 0.0109, 0.5205, 0.2068], ["O", 0.2602, 0.8129, 0.4494], ["O", 0.498, 0.2839, 0.5428], ["O", 0.257, 0.4702, 0.3321], ["O", 0.982, 0.1177, 0.7953], ["Si", 0.2456, 0.6881, 0.7163], ["O", 0.724, 0.2054, 0.325], ["O", 0.0239, 0.0249, 0.6151], ["Si", 0.7606, 0.3749, 0.4221], ["O", 0.968, 0.631, 0.5085], ["Si", 0.4812, 0.4853, 0.8623], ["O", 0.4803, 0.9001, 0.5082], ["Si", 0.8797, 0.9642, 0.2623], ["Si", 0.2943, 0.3593, 0.3553], ["Si", 0.2236, 0.2541, 0.6956], ["H", 0.4397, 0.8251, 0.1958], ["H", 0.9293, 0.447, 0.1907], ["H", 0.998, 0.0983, 0.1991], ["H", 0.3346, 0.1507, 0.2673], ["H", 0.3954, 0.6084, 0.8996], ["H", 0.5081, 0.3036, 0.8839], ["H", 0.2108, 0.3739, 0.8801], ["H", 0.648, 0.1654, 0.9214]]}, "definitions": "The barrier for holes is the channel's valence edge less the insulator's, and that for electrons is the insulator's conduction edge less the channel's. By our own rule, the glass's valence edge passes over one filled level for every 20 anions, which in oxides usually puts it 0.2 to 0.7 eV under the highest, and with nitrogen can put it further. Its conduction edge passes over up to as many empty levels that are spread over fewer than ten atoms.", "run_times": ["r²SCAN and HSE06 on the channel in our DFT code, 2 runs (3 to 12 atoms): 22 to 28 s each on 16 vCPUs (AMD EPYC, Intel Xeon).", "melt, quench and vibrations of the glass with PET-MAD, 6 runs (115 atoms): 929 to 3,135 s each on 4 vCPUs (AMD EPYC, Intel Xeon).", "r²SCAN relaxation of the glass in our DFT code, 6 runs (115 atoms): 183 to 496 s each on 16 vCPUs (AMD EPYC, Intel Xeon).", "levels of the glass in our DFT code, once with HSE06 and twice with dielectric-dependent PBE0, 6 runs (115 atoms): 244 to 432 s each on 16 vCPUs (AMD EPYC, Intel Xeon).", "melt and quench of the film with PET-MAD, 16 runs (139 atoms): 1,006 to 2,471 s each on 4 vCPUs (AMD EPYC, Intel Xeon).", "relaxation of the sheet on the film with PET-MAD and D3, 16 runs (175 atoms): 314 to 818 s each on 4 vCPUs (AMD EPYC, Intel Xeon).", "r²SCAN+rVV10 relaxation of the stack in our DFT code, 16 runs (175 atoms): 59 to 220 s each on 16 vCPUs (AMD EPYC, Intel Xeon)."]}